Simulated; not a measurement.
{"formula": "Mn2Ni9Ir", "space_group": "P4/mmm", "property": "relaxed structure and formation energy", "method": {"name": "r²SCAN", "program": "dft", "known_error": "On magnetic metals in our tests, it missed measured formation enthalpies by 0.08 eV per atom and volumes by 2% on average. Its competing phases and elements may have used any of our builds. Put on one zero, their energies agreed within 0.13 meV per atom in nine of ten, but about one magnetic run in fifty ended in another state."}, "notes": ["A learned potential took the relaxation's first steps, and DFT finished it. No distortion of lower symmetry was looked for, except any that an order of spins or orbitals brings, so the crystal may be unstable against one.", "The values with spin–orbit coupling rest on a further run, with no atom moved and the spins started along c. All the others leave it out.", "The hull is built from a list of measured and predicted phases of these elements, in the same method. Most of those were relaxed by a learned potential and then loosely by DFT, which in a few left the potential's cell as it was.", "In our tests the cohesive energies of 22 transition metals missed by 0.4 eV per atom on average, and a compound carries its elements' errors in proportion.", "The states at the Fermi level are averaged over about 0.1 eV.", "A label such as Ni1 counts that element's sites, in the structure's order.", "The formation energy is relative to antiferromagnetic δ-Mn (lower in r²SCAN than its usual form), ferromagnetic fcc Ni and fcc Ir.", "Our list of phases has no other structure of this formula, so none was compared.", "The magnetic orders were compared without spin–orbit coupling, which is strong on Ir, and can change which is lowest.", "r²SCAN can give a metal moments that are too large, or that the real one lacks, and can choose the wrong order."], "structure": {"cell": {"a": 3.57, "c": 10.723}, "sites": [["Mn", "2g", 0, 0, 0.3373], ["Ni", "1c", 0.5, 0.5, 0], ["Ni", "2e", 0, 0.5, 0.5], ["Ni", "2h", 0.5, 0.5, 0.3334], ["Ni", "4i", 0, 0.5, 0.1675], ["Ir", "1a", 0, 0, 0]], "relaxed_in": "r²SCAN", "before_relaxation": {"source": "a calculated one from the Alexandria database", "space_group": "P4/mmm", "cell": {"a": 3.59, "c": 10.789}, "sites": [["Mn", "2g", 0, 0, 0.3372], ["Ni", "1c", 0.5, 0.5, 0], ["Ni", "2e", 0, 0.5, 0.5], ["Ni", "2h", 0.5, 0.5, 0.3344], ["Ni", "4i", 0, 0.5, 0.1686], ["Ir", "1a", 0, 0, 0]]}}, "values": {"formation_energy_eV_per_atom": -0.129, "energy_above_hull_meV_per_atom": 17, "cohesive_energy_eV_per_atom": 4.75, "band_gap_eV": 0.0, "states_at_fermi_level_per_eV_per_atom": 0.64, "unenhanced_sommerfeld_coefficient_mJ_per_K2_per_mol_of_atoms": 1.51, "density_g_per_cm3": 10.09, "volume_Å3_per_atom": 11.39, "magnetic_order": "ferromagnetic", "kind_of_order_is_decided_in_this_method": true, "net_moment_μB_per_formula_unit": 15.21, "formation_energy_with_spin_orbit_eV_per_atom": -0.131, "band_gap_with_spin_orbit_eV": 0.0, "states_at_fermi_level_with_spin_orbit_per_eV_per_atom": 0.64, "dimensions_of_bonding": 3, "is_polar": false, "nearest_neighbours_Å": {"Mn–Ni": 2.5, "Ni–Ir": 2.52, "Ni–Ni": 2.52}, "neighbours": {"Mn": "12 Ni (4 at 2.50, 4 at 2.52 and 4 at 2.55 Å) [cuboctahedron]", "Ni1": "4 Ir at 2.52 Å and 8 Ni at 2.53 Å [cuboctahedron]", "Ni2": "4 Mn at 2.50 Å and 8 Ni (4 at 2.52 and 4 at 2.53 Å) [cuboctahedron]", "Ni3": "8 Ni (4 at 2.52 and 4 at 2.53 Å) and 4 Mn at 2.52 Å [cuboctahedron]", "Ni4": "8 Ni (6 at 2.52 and 2 at 2.53 Å), 2 Ir at 2.53 Å and 2 Mn at 2.55 Å [cuboctahedron]", "Ir": "12 Ni (4 at 2.52 and 8 at 2.53 Å) [cuboctahedron]"}, "shortest_distances_of_other_pairs_Å": {"Mn–Mn": 3.49, "Ir–Ir": 3.57, "Mn–Ir": 3.62}, "lowest_mixture_of_other_formulas": [{"formula": "Ni", "share_of_atoms": 0.5}, {"formula": "MnNi3", "space_group": "Pm-3m", "share_of_atoms": 0.333, "formation_energy_eV_per_atom": -0.203, "structure_is_from": "the Materials Project"}, {"formula": "MnIr", "space_group": "P4/mmm", "share_of_atoms": 0.167, "formation_energy_eV_per_atom": -0.471, "structure_is_by_analogy": true}], "energy_above_that_mixture_meV_per_atom": 17}, "run_times": {"relaxation_and_ground_state": ["The learned potential PET-OMat, first guess at the structure, which DFT may not use (12 atoms): 8 s on 4 vCPUs (AMD EPYC).", "r²SCAN single point, 4 runs (12 atoms, spin-polarised): from 18 s (100 k-points) to 1.7 min (256 k-points, light settings) on 4 vCPUs (Intel Xeon), summing to 3.4 min.", "r²SCAN single point, 8 runs (spin-polarised): from 10 s (12 atoms, 600 k-points) to 2.2 min (48 atoms, 64 k-points, light settings) on 16 vCPUs, summing to 5.3 min.", "r²SCAN relaxation, 2 runs (spin-polarised, 5 steps): 11 s (12 atoms, 288 k-points) and 97 s (24 atoms, 144 k-points) on 16 vCPUs.", "r²SCAN single point, 5 runs (24 atoms, 128 k-points, spin-polarised, light settings): 37 to 91 s each on 16 vCPUs, summing to 4.8 min.", "r²SCAN single point with band energies (12 atoms, 600 k-points, bands at 170 k-points, spin-polarised): 40 s on 16 vCPUs (Intel Xeon).", "r²SCAN single point with density of states (12 atoms, 128 k-points, 1,024-point k-mesh for the density of states, spin-polarised): 30 s on 16 vCPUs (Intel Xeon).", "r²SCAN+SOC single point with density of states (12 atoms, 128 k-points, 1,024-point k-mesh for the density of states): 43 s on 16 vCPUs (Intel Xeon).", "Together these used 3.9 vCPU-hours."]}}